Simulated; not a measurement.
{"formula": "Dy(IO3)3", "space_group": "P2_1/c", "property": "point defect", "of": {"defect": "Cl on O's site", "site": ["O", "4e", 0.3664, 0.6633, 0.0474]}, "method": {"name": "HSE06 supercell at one k-point, with the atoms held where r²SCAN left them after a search in PBEsol, and corrected for its size", "program": "VASP 6.6.1, with our DFT code for the band gap and the permittivities, and pydefect 0.10.1 for the correction"}, "notes": ["Only the nearest neighbours are listed, so longer bonds may be left out.", "The remaining notes are on the crystal's structure and ground state.", "Dy is calculated as trivalent, with its 4f electrons held in the core, so their moment and levels are left out. Its PAW file is pslibrary's, regenerated with an added f projector that was set by agreement with VASP.", "The gap in r²SCAN is usually too narrow, but the 4f levels that are left out, above all Pr's and Tb's, can really lie inside a wide gap, and make the real one narrower still.", "The ground state's values with spin–orbit coupling are our DFT code's without it, plus the changes that VASP finds in r²SCAN, since our DFT code can't add it with our PAW files that hold 4f electrons in the core."], "caution": "Some of these results are doubtful; see the notes after them.", "structure": {"cell": {"a": 7.072, "b": 8.544, "c": 13.354, "beta": 99.3}, "sites": [["Dy", "4e", 0.17, 0.2426, 0.1452], ["I", "4e", 0.1641, 0.704, 0.1107], ["I", "4e", 0.2683, 0.025, 0.8894], ["I", "4e", 0.3298, 0.5448, 0.8558], ["O", "4e", 0.0206, 0.5268, 0.3893], ["O", "4e", 0.0313, 0.167, 0.4915], ["O", "4e", 0.1503, 0.6971, 0.8233], ["O", "4e", 0.1489, 0.5236, 0.1807], ["O", "4e", 0.2217, 0.2119, 0.8234], ["O", "4e", 0.3221, 0.0847, 0.0201], ["O", "4e", 0.3369, 0.0307, 0.2296], ["O", "4e", 0.3664, 0.6633, 0.0474], ["O", "4e", 0.4675, 0.1716, 0.6399]], "relaxed_in": "r²SCAN", "starting_structure": "a calculated one from the Materials Project"}, "values": {"host_band_gap_eV": 4.9, "stable_charges": [1, 0, -1], "transition_levels": [{"charges": "+1/0", "above_valence_band_eV": 2.07, "below_conduction_band_eV": 2.83}, {"charges": "0/-1", "above_valence_band_eV": 3.16, "below_conduction_band_eV": 1.75}]}, "ground_state": {"method": "r²SCAN", "program": "our DFT code", "energy_above_hull_meV_per_atom": 0, "magnetic_order_without_4f_moments": "none"}, "notes_on_the_results": {"notes": ["Charges from +1 to −1 were calculated, in a supercell of 104 atoms whose images lie 11.1 Å apart. There, at one mean-value k-point, away from Γ, VASP relaxed twelve defect structures with PBEsol, and then, with r²SCAN, the best at each charge that the defect held. A relaxation stops, often at its first step in the second functional, once it is predicted to gain under 4 meV more in the first or 8 meV in the second, and that gain is counted. One that runs out of steps may have up to 50 meV left. The size correction (after Kumagai and Oba) uses a static permittivity of 8.3 to 9.8 by axis. Of three sites it is on the one that is lowest at a charge of +1, by 0.30 and 0.76 eV in PBEsol. Its other charges were started only there, and on another site its levels may differ. Of the nine sites that O has, only three were calculated.", "VASP then ran HSE06 on four of the defect's structures and on the perfect cell, with the atoms held. Those are the states that were stable in r²SCAN or might become so, and the hybrid hasn't tested any other charge. The valence-band top is the perfect cell's highest level, moved by r²SCAN's step from its k-point to the true top, and the gap of 4.9 eV is HSE06's by our DFT code. These values leave out spin–orbit coupling, which narrows the ground state's gap by 0.05 eV. The 4f electrons of Dy are held in the core, so any band edge, level or trapping that they would bring is left out.", "As the Fermi level rises through the gap, the defect's charge goes from +1 to 0, then −1. (+1/0) lies 2.07 eV above the valence-band top and 2.83 eV below the conduction-band bottom. (0/−1) lies 3.16 eV above the valence-band top and 1.75 eV below the conduction-band bottom.", "Counting from the valence-band top, the study from r²SCAN's energies, in the same gap, has (+1/0) at 1.78 eV; (0/−1) unsettled at 3.35 eV. That study's energy at a charge of 0 isn't plain r²SCAN's, whose self-interaction tends to spread a carrier. The trapped electron's energy is taken from its orbital, as calculated in the same structure without that carrier. Not all of that study's levels are settled.", "At a charge of +1, it has 1 I at 2.51 Å and 1 O at 3.04 Å, where O had 1 I at 1.81 Å, and lies 0.5 Å off the site, and one I atom has moved 0.7 Å away from the defect's site. At a charge of 0, with one unpaired electron and 75% of the atoms' spin on one I and one O, it has 4 I at 2.79 to 3.29 Å and 8 O at 3.06 to 3.35 Å, where O had 3 I at 1.81 to 2.92 Å and 6 O at 2.78 to 3.31 Å, and lies 0.4 Å off the site, and 2 I atoms have moved 0.7 to 0.8 Å off their sites. At a charge of −1, it has 3 I at 2.77 to 3.08 Å and 6 O at 3.02 to 3.34 Å, where O had 3 I at 1.81 to 2.92 Å and 5 O at 2.80 to 3.31 Å, and lies 0.5 Å off the site, and one I atom has moved 0.9 Å away from the defect's site.", "With self-interaction taken out, the study in r²SCAN traps an electron 3.12 eV from the conduction-band bottom, at a charge of 0. Methods can differ by half an eV or more on such a carrier, even on one structure.", "HSE06 often makes so wide a gap too narrow, by a few tenths of an eV or, in the widest, by over 2 eV, so levels may lie further from one edge or both than is given, and one just inside the true gap may be missed.", "Another form of this crystal is 5 meV per atom lower, so this one may be unstable to a distortion that this supercell can't hold."], "on_the_method": {"known_error": "Twenty donors' levels were 0.13 eV from measured ones on average, but the eight deeper than 0.1 eV were 0.3 off and the worst 1.2."}}, "run_times": {"this_property": ["Our DFT code, r²SCAN single point (52 atoms, 18 k-points): 11 s on 16 vCPUs (AMD EPYC).", "Our DFT code, HSE06 single point with band energies (52 atoms, 12 k-points, bands at 3 k-points): 6.0 min on 32 vCPUs (AMD EPYC).", "Our DFT code, r²SCAN single point with band energies (52 atoms, 24 k-points, bands at 4 k-points): 29 s on 16 vCPUs (AMD EPYC).", "Our DFT code, r²SCAN DFPT Γ-point phonons, permittivity and Born charges with their ground state (52 atoms, 18 k-points, 32-point k-mesh for the field's response in a reduced basis): 1.8 h on 16 vCPUs (AMD EPYC).", "pydefect, finite-size charge corrections, 19 runs: 2 to 4 s each on 4 vCPUs, summing to 52 s.", "Its runs, timed or not, include those on the perfect crystal, and the semilocal search for the defect's structures."]}}